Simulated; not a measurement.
{"formula": "Hf3Zr2Pt2", "space_group": "C2/m", "property": "plasma frequency and Fermi velocity", "method": {"name": "r²SCAN", "program": "The DFT code and BoltzTraP2 26.3.1", "known_error": "In our tests on 28 metals, its plasma frequencies missed the measured ones by 13% in the median and were mostly too high, most of all in the magnets Fe and FeSn, at 1.7 and 2.6 times the measured."}, "notes": ["BoltzTraP2 interpolated the bands from 392 irreducible k-points. The sums over the Fermi surface are at 300 K, without spin–orbit coupling. The plasma frequency is Drude's, unscreened. All electrons are taken to have one mean free path λ, which isn't calculated. Correlations that make electrons heavier are left out."], "structure": {"cell": {"a": 11.429, "b": 3.4, "c": 8.332, "beta": 114.71}, "sites": [["Hf", "2a", 0, 0, 0], ["Hf", "4i", 0.1119, 0, 0.4478], ["Zr", "4i", 0.3471, 0, 0.1815], ["Pt", "4i", 0.335, 0, 0.766]], "relaxed_in": "r²SCAN", "starting_structure": "a calculated one from the Alexandria database"}, "values": {"plasma_frequency_eV": 2.77, "rms_fermi_velocity_1e5_m_per_s": 2.91, "resistivity_times_mean_free_path_1e-16_ohm_m2": 19.9, "lowest_plasma_frequency_eV": 2.23, "highest_plasma_frequency_eV": 3.37, "resistivity_times_mean_free_path_along_best_axis_1e-16_ohm_m2": 13.8, "resistivity_times_mean_free_path_along_worst_axis_1e-16_ohm_m2": 28.7}, "ground_state": {"method": "r²SCAN", "program": "dft", "energy_above_hull_meV_per_atom": 52, "magnetic_order": "none"}, "notes_on_the_results": {"notes": ["The plasma frequency is 3.37 eV along b, 2.57 at 19° from the normal to the bc plane and 2.23 at 19° from c, with a root mean square of 2.77. On their own k-mesh, these sums have 0.73 states per eV and atom at the Fermi level.", "The resistivity times λ is 13.8 × 10⁻¹⁶ Ω m² along b, 22.9 at 18° from the normal to the bc plane and 28.7 at 18° from c, with a harmonic mean of 19.9."]}, "run_times": {"this_property": ["r²SCAN single point with band energies, 3 runs (7 atoms, 288 k-points): from 13 s (bands at 137 k-points) to 17 s (bands at 320 k-points) on 16 vCPUs, summing to 45 s.", "BoltzTraP2, band interpolation and Boltzmann transport, 2 runs (7 atoms, 8 bands): 3 s (137 irreducible k-points) and 3 s (392 irreducible k-points) on 4 vCPUs (AMD EPYC).", "Together these used 12 vCPU-minutes."]}}